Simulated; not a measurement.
{"formula": "BaAu4Sn4", "space_group": "C2/m", "property": "relaxed structure and formation energy", "method": {"name": "r²SCAN", "program": "dft", "known_error": "On alloys and other crystals with few anions or none in our tests, it missed measured formation enthalpies by 0.05 eV per atom and volumes by 1.5% on average. Its competing phases and elements may have used any of our builds. Put on one zero, their energies agreed within 0.13 meV per atom in nine of ten, but about one magnetic run in fifty ended in another state."}, "notes": ["A learned potential took the relaxation's first steps, and DFT finished it. No distortion of lower symmetry was looked for, except any that an order of spins or orbitals brings, so the crystal may be unstable against one.", "The values with spin–orbit coupling rest on a further run, with no atom moved. All the others leave it out.", "The hull is built from a list of measured and predicted phases of these elements, in the same method. Most of those were relaxed by a learned potential and then loosely by DFT, which in a few left the potential's cell as it was.", "In our tests the cohesive energies of 22 transition metals missed by 0.4 eV per atom on average, and a compound carries its elements' errors in proportion.", "The states at the Fermi level are averaged over about 0.1 eV.", "A label such as Au1 counts that element's sites, in the structure's order.", "The formation energy is relative to bcc Ba, fcc Au and grey Sn.", "Our list of phases has no other structure of this formula, so none was compared.", "r²SCAN puts grey tin, the reference for Sn, about 0.1 eV per atom too far below white tin, the metal (against the real difference in Mehl et al., arXiv:2010.07168). So a metal's formation energy can be about 0.1 eV too high for each Sn atom, as our fit to measured intermetallics also finds, with a wide scatter. That changes its energy above the hull only where elemental Sn is a competing phase."], "values": {"formation_energy_eV_per_atom": -0.355, "energy_above_hull_meV_per_atom": 59, "cohesive_energy_eV_per_atom": 3.55, "band_gap_eV": 0.0, "states_at_fermi_level_per_eV_per_atom": 0.44, "unenhanced_sommerfeld_coefficient_mJ_per_K2_per_mol_of_atoms": 1.04, "density_g_per_cm3": 9.83, "volume_Å3_per_atom": 26.28, "magnetic_order": "none", "formation_energy_with_spin_orbit_eV_per_atom": -0.361, "band_gap_with_spin_orbit_eV": 0.0, "states_at_fermi_level_with_spin_orbit_per_eV_per_atom": 0.45, "dimensions_of_bonding": 3, "is_polar": false, "nearest_neighbours_Å": {"Au–Sn": 2.71, "Ba–Au": 3.52}, "neighbours": {"Ba": "8 Au (4 at 3.52 and 4 at 3.63 Å) and 8 Sn (2 at 3.71, 2 at 3.74 and 4 at 3.94 Å)", "Au1": "4 Sn (1 at 2.71, 1 at 2.79 and 2 at 2.84 Å), 1 Au at 2.88 Å and 2 Ba at 3.52 Å", "Au2": "5 Sn (2 at 2.78, 2 at 2.79 and 1 at 3.07 Å), 1 Au at 2.88 Å and 2 Ba at 3.63 Å", "Sn1": "4 Au (1 at 2.71, 1 at 2.78 and 2 at 2.79 Å), 4 Sn (2 at 3.43 and 2 at 3.47 Å) and 3 Ba (1 at 3.71 and 2 at 3.94 Å)", "Sn2": "5 Au at 2.78 to 3.07 Å, 3 Sn (1 at 3.19 and 2 at 3.47 Å) and 1 Ba at 3.74 Å"}, "lowest_mixture_of_other_formulas": [{"formula": "BaAu2Sn2", "space_group": "P4/nmm", "share_of_atoms": 0.556, "formation_energy_eV_per_atom": -0.641}, {"formula": "AuSn", "space_group": "P6_3/mmc", "share_of_atoms": 0.444, "formation_energy_eV_per_atom": -0.13, "structure_is_from": "the Materials Project"}], "energy_above_that_mixture_meV_per_atom": 59}, "structure": {"cell": {"a": 12.783, "b": 4.866, "c": 9.906, "beta": 129.87}, "sites": [["Ba", "2a", 0, 0, 0], ["Au", "4i", 0.2976, 0, 0.6718], ["Au", "4i", 0.4274, 0, 0.2024], ["Sn", "4i", 0.1996, 0, 0.8471], ["Sn", "4i", 0.3505, 0, 0.4391]], "relaxed_in": "r²SCAN", "before_relaxation": {"source": "a calculated one from the Alexandria database", "space_group": "C2/m", "cell": {"a": 13, "b": 4.844, "c": 10.106, "beta": 129.86}, "sites": [["Ba", "2a", 0, 0, 0], ["Au", "4i", 0.2974, 0, 0.6721], ["Au", "4i", 0.4301, 0, 0.1992], ["Sn", "4i", 0.2003, 0, 0.8482], ["Sn", "4i", 0.3533, 0, 0.4425]]}}, "notes_on_the_results": {"notes": ["No lower state came from starting with parallel spins."]}, "run_times": {"relaxation_and_ground_state": ["The learned potential PET-MAD, first guess at the structure, which DFT may not use (9 atoms): 13 s on 4 vCPUs (AMD EPYC).", "r²SCAN single point, 2 runs (9 atoms): 12 s (45 k-points, spin-polarised) and 15 s (160 k-points, light settings) on 4 vCPUs (AMD EPYC).", "r²SCAN single point, 3 runs (9 atoms): from 9 s (160 k-points, spin-polarised, light settings) to 12 s (375 k-points) on 16 vCPUs (AMD EPYC), summing to 31 s.", "r²SCAN relaxation, 2 runs (9 atoms): 18 s (180 k-points, 6 steps) and 23 s (375 k-points, 7 steps) on 16 vCPUs.", "r²SCAN single point with band energies (9 atoms, 180 k-points, bands at 276 k-points): 20 s on 16 vCPUs (AMD EPYC).", "r²SCAN single point with density of states (9 atoms, 81 k-points, 648-point k-mesh for the density of states): 17 s on 16 vCPUs (AMD EPYC).", "r²SCAN+SOC single point with density of states (9 atoms, 81 k-points, 648-point k-mesh for the density of states): 40 s on 16 vCPUs (AMD EPYC).", "Together these used 42 vCPU-minutes."]}}